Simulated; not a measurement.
{"formula": "Zn2P2S6", "space_group": "C2/m", "property": "relaxed structure and ground state", "method": {"name": "r²SCAN", "program": "VASP 6.6.1", "in_general": "The crystal is relaxed with density functional theory in VASP, a plane-wave PAW code, using r²SCAN, a meta-GGA functional, with spin. DFT starts from a learned potential's guess (PET-MAD or PET-OMat) where that lies near the starting structure, and from the starting structure too where the guess goes far. A few collinear magnetic orders are tried wherever a moment survives, and the relaxation keeps the starting symmetry unless such an order lowers it. All this is at 0 K, for perfectly ordered crystals, without zero-point energy, spin–orbit coupling, a Hubbard U or long-range dispersion forces. VASP gives the energies, forces and stresses, and our own optimiser moves the atoms and the cell, with the stress corrected for the finite cutoff."}, "notes": ["Its formula, as written here, counts as 2 formula units."], "structure": {"cell": {"a": 5.973, "b": 10.345, "c": 7.011, "beta": 106.32}, "sites": [["Zn", "4g", 0, 0.1672, 0], ["P", "4i", 0.4457, 0, 0.837], ["S", "4i", 0.2494, 0, 0.2373], ["S", "8j", 0.2434, 0.3354, 0.2374]], "relaxed_in": "r²SCAN", "starting_structure": "a calculated one from the Materials Project", "before_relaxation": {"space_group": "C2/m", "cell": {"a": 6.011, "b": 10.41, "c": 7.493, "beta": 105.37}, "sites": [["Zn", "4g", 0, 0.167, 0], ["P", "4i", 0.4493, 0, 0.847], ["S", "4i", 0.245, 0, 0.2236], ["S", "8j", 0.2384, 0.3355, 0.2238]]}}, "values": {"volume_Å3_per_atom": 20.79, "density_g_per_cm3": 3.08, "formation_energy_eV_per_atom": -0.522, "cohesive_energy_eV_per_atom": 3.25, "band_gap_eV": 2.49, "least_direct_gap_eV": 2.92, "magnetic_order": "none"}, "notes_on_the_results": {"notes": ["Relaxed Zn₂P₂S₆ (its formula unit is taken as ZnPS₃): space group C2/m, 10 atoms in the primitive cell, 20.79 Å³ per atom, 3.08 g/cm³", "Neighbours: Zn has 6 S (4 at 2.56 and 2 at 2.57 Å) [ZnS₆ octahedron, angles 85 to 95°]. P has 3 S at 2.03 Å and 1 P at 2.19 Å. S1 has 1 P at 2.03 Å and 2 Zn at 2.57 Å. S2 has 1 P at 2.03 Å and 2 Zn at 2.56 Å. The shortest Zn–Zn distance is 3.44 Å.", "The strongest bonds, judged by their lengths, form layers, and the shortest contact between those is P–S at 4.03 Å.", "Formation energy: −0.522 eV per atom, from hcp Zn (space group P6_3/mmc), black P (space group Cmce; measured enthalpies usually start from red P or else from white P, which lies higher) and orthorhombic S₈ (space group Fddd).", "Magnetism: no moments survive from a start with parallel spins.", "Band gap (r²SCAN): 2.49 eV, indirect, from a point near k = (0.33, 1, −0.4) to Γ. The least direct gap is 2.92 eV, at a point near k = (0.27, 1, −0.32). Here k is in the reciprocal axes of the conventional cell."]}, "run_times": {"this_calculation": ["VASP, r²SCAN single point (10 atoms, 3×3×3 k-mesh, spin-polarised, light settings): 2.1 min on 4 vCPUs (Intel Xeon).", "The learned potential PET-OMat, finite-difference Hessian to precondition DFT's relaxation, 2 runs (10 atoms): 8 to 9 s each on 4 vCPUs (AMD EPYC).", "VASP, r²SCAN relaxation, 2 runs (10 atoms): 3.4 min (3×3×3 k-mesh, 4 steps) and 4.6 min (100 k-points, 3 steps) on 16 vCPUs (AMD EPYC).", "VASP, r²SCAN single point with band energies (10 atoms, 48 k-points, bands at 137 k-points): 3.2 min on 16 vCPUs (Intel Xeon).", "Together these used 3.1 vCPU-hours."]}}